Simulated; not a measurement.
{"formula": "La4MnOSe6", "space_group": "P6_3mc", "property": "orbital make-up of the electronic states", "method": {"name": "r²SCAN, with Löwdin's projections of the states", "program": "our DFT code", "known_error": "In our tests on 61 crystals, our DFT code and VASP agreed within 0.05 eV on a centre and 1 point on a share nine times in ten, but another choice of orbitals often changes a share by 10 to 60% of itself, and typically moves a centre by 0.1 eV, or by 0.3 for an early metal's d and 0.7 for a metal's p."}, "notes": ["Our DFT code projects the states on free atoms' orbitals, made orthogonal by Löwdin's method, and our own script averages over energy, so counts and shares are approximate.", "A shell's centre is the mean energy of the middle 80% of its filled states, over all its element's atoms, and its marks are the means around their 10% and 90% points. Its count includes its share of the bonds, so a formally empty shell has one too.", "What a shell has below the lowest energy that is counted, as in the 2s bands of N, O and F, is left out, so its count can be short.", "Energies are from the valence-band top, and states are counted down to −12 eV. A shell may have gaps between its marks, so its centre is a mean and needn't be a level. Weight in a distant band can pull a mark far out, and the centre too.", "The shares of the highest filled and the lowest empty state are means over any states that are degenerate with them. Those within 0.3 eV can differ, since a flatter band nearby can outweigh that state.", "The rest of the states lies in shells that aren't named, such as most elements' outer s, or in no orbital, as between the atoms. Most metals' empty p shells aren't projected on, so their neighbours' counts and shares take in part of that weight.", "The d shell of La is wide enough to take in part of the neighbours' states, so its weight in the filled states can be too high.", "The f shell of La is empty in the free atom, so its count is mixed in from other states, and its weight in the filled states depends much on the projection.", "r²SCAN puts the empty f levels of La too low, so their share of the lowest empty states can be too high.", "These states are calculated without spin–orbit coupling, which would split Se 4p.", "The remaining notes are on the crystal's structure and ground state.", "r²SCAN can choose the wrong magnetic order, or give one to a crystal that really has none."], "caution": "The crystal's structure or ground state is in some doubt; see the notes after the results.", "values": {"filled_shells": {"La 5d": {"electrons_per_atom": 1.6, "centre_eV": -2.75, "lower_mark_eV": -7.1, "upper_mark_eV": -1.1}, "La 4f": {"electrons_per_atom": 0.2, "centre_eV": -1.81, "lower_mark_eV": -4.0, "upper_mark_eV": -0.5}, "Mn 3d": {"electrons_per_atom": 5.3, "centre_eV": -2.93, "lower_mark_eV": -3.8, "upper_mark_eV": -1.0}, "O 2p": {"electrons_per_atom": 4.7, "centre_eV": -3.82, "lower_mark_eV": -4.3, "upper_mark_eV": -2.4}, "Se 4p": {"electrons_per_atom": 4.7, "centre_eV": -2.06, "lower_mark_eV": -3.7, "upper_mark_eV": -0.7}}, "shares_within_0.3_eV_of_the_valence_band_top_percent": {"Se 4p": 73, "Mn 3d": 14, "La 5d": 6, "La 4f": 4, "the rest": 3}, "shares_within_0.3_eV_of_the_conduction_band_bottom_percent": {"Mn 3d": 47, "La 5d": 28, "La 4f": 14, "Se 4p": 5, "the rest": 6}, "shares_of_the_highest_filled_state_percent": {"Se 4p": 73, "Mn 3d": 16, "La 5d": 5, "La 4f": 3, "the rest": 2}, "shares_of_the_lowest_empty_state_percent": {"Mn 3d": 45, "La 5d": 32, "La 4f": 12, "Se 4p": 3, "O 2p": 1, "the rest": 7}}, "structure": {"cell": {"a": 9.814, "c": 7.114}, "sites": [["La", "2b", "1/3", "2/3", 0], ["La", "6c", 0.1999, 0.8001, 0.4524], ["Mn", "2a", 0, 0, 0.2789], ["O", "2b", "1/3", "2/3", 0.3362], ["Se", "6c", 0.1247, 0.8753, 0.0552], ["Se", "6c", 0.47, 0.53, 0.7373]], "relaxed_in": "r²SCAN", "starting_structure": "a measured one from the Crystallography Open Database"}, "ground_state": {"method": "r²SCAN", "program": "our DFT code", "energy_above_hull_meV_per_atom": 5, "magnetic_order": "antiferromagnetic"}, "notes_on_the_results": {"notes": ["The remaining notes are on the crystal's structure and ground state.", "Without a U, the gap in r²SCAN of a compound with moments on an open d shell can be several times too narrow."]}, "run_times": {"this_property": ["Our DFT code, r²SCAN single point with density of states (24 atoms, 36 k-points, 392-point k-mesh for the density of states, spin-polarised): 3.9 min on 16 vCPUs (AMD EPYC)."]}}